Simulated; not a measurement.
{"material": "amorphous SiO₂/largely crystalline HfO₂ with an oxide layer of 50% Ge and 50% Sr, at 3.6×10¹⁴ cations/cm²", "family": "thinner and thicker dipole layers between amorphous silica and largely crystalline hafnia", "design": {"dopant": "Sr", "codopant": "Ge", "share": 50, "cations": 4}, "added_cations_1e14_per_cm2": {"Ge": 1.81, "Sr": 1.81}, "method": "Learned potentials made this structure. NEP89 quenched the two films, and PET-MAD relaxed them, and then, with every mass set to 25 u, melted the middle of the stack at 5000 K, held it at 3200 K for 4.5 ps, cooled it to 1400 K in 9 ps and then to 100 K, and relaxed it. r²SCAN at 500 eV (PAW, Γ point, dipole correction) then relaxed it for up to 12 steps, towards 0.12 eV/Å. Atoms tagged 0 stayed where the potentials put them, and those tagged 2 moved as one body. The undoped stacks' and crystalline oxides' values were calculated beforehand in the DFT code, with the same PAW files. A threshold shift is the vacuum step of a blank, which is the same stack with a layer of HfO₂, less this stack's. The blank's layer has as many cations as this one. What HSE06 adds to the blank is taken from a blank with eight. No cell was tested for whether bonds still join the silica to the hafnia.", "check_against_measurements": "At this dose the method failed its check. With La, Al and Y, mean shifts from the blank were 0.165 V off, where predicting no shift gives 0.166, though the three came out in the measured order. From the stack with no layer, which wasn't the check's zero, they were 0.05 V off. The measured values were interpolated or scaled from other doses, and the other elements and quantities are unchecked at this one. No measured shift was compared for Ge. Measured with Sr alone, in other stacks: the most negative of five caps of unknown dose (Kirsch et al., Applied Physics Letters, 2008), whose shifts were 0.25 to 0.6 V in size (Sivasubramani et al., VLSI Symposium 2007).", "limits": "There is no silicon channel, gate metal or fixed charge, and the layer was put at the interface by hand. The potentials have no explicit long-range electrostatics. PET-MAD's energies favour large dipoles more than r²SCAN's do, so it probably exaggerates differences between layers. The slab's free faces can set its gap. The melt's height is fixed by an assumed volume for each oxide, which the added thickness mostly repeats.", "note": "This is one small glass. Its step scatters from glass to glass by 0.6 to 1.2 V, depending on the layer, so only the mean of many is a prediction. A state's shares are as the DFT code divides it among the atoms, and another division would give other shares.", "zero_of_the_shifts": "The blank only adds HfO₂ to HfO₂, which should shift nothing, yet its vacuum step lies 0.21 ± 0.05 V from that of the stack with no layer, for an unknown cause. So the zero of these shifts is unsure by about that much, and those from the blank were mostly more negative than the measured ones.", "threshold_shift_of_all_cells_V": {"mean": -0.44, "standard_error": 0.072, "cells": 128, "mean_from_the_stack_with_no_layer": -0.226}, "r2SCAN": {"vacuum_step_hafnia_less_silica_eV": -1.232, "slab_gap_eV": 3.802, "highest_filled_state_shares": {"Si": 0.02, "O": 0.93, "Hf": 0.03, "Sr": 0.01, "Ge": 0.0}, "lowest_empty_state_shares": {"Si": 0.0, "O": 0.47, "Hf": 0.36, "Sr": 0.0, "Ge": 0.17}, "threshold_shift_V": -0.631, "largest_force_left_eV_per_angstrom": 0.1, "dopants": {"Ge": {"effective_coordination_number": 4.64, "oxygen_bond_angstrom": 1.832, "share_of_its_oxygens_on_Si": 0.1, "share_of_its_oxygens_on_Hf": 0.9}, "Sr": {"effective_coordination_number": 5.7, "oxygen_bond_angstrom": 2.546, "share_of_its_oxygens_on_Si": 0.45, "share_of_its_oxygens_on_Hf": 0.64}}, "Si_O_Si_bridges": 46, "oxygens_on_one_Si": 4, "O_O_bonds": 0}, "structure_from_the_learned_potentials": {"cell_angstrom": [10.5, 10.5, 28.0], "elements": "Si O Si O O O O O O Si O O O O Si Si O Si O Si O O O O Si O Si Si O O Si O O Si Si Si O O O Si O Si O O O Si Si Si Si O O O O O O O O O O O Si Si O O Si O O Si O O O O Hf O O O O O O O O O O O Hf Hf Hf O Hf O O O O O Hf Hf O O Hf O Hf O O O Hf O O O O Hf Hf O O Hf O O O O Hf Hf O O Hf Hf O O Hf O O Hf O O O Hf Hf O O O Hf O Hf O Hf O O Sr O Sr O Ge Ge O O O", "tags": "1110101011001010111000011000011000001001101011011110011011100010000111001111212221121112122211122121222212112221222121112112111221111221122122221111111111", "positions_angstrom": [[6.409, 9.689, 11.052], [10.277, 0.941, 10.427], [2.576, 8.626, 11.952], [9.895, 1.526, 6.312], [6.199, 2.563, 12.391], [2.95, 8.216, 5.589], [5.727, 9.42, 17.163], [3.954, 6.67, 9.014], [8.674, 1.961, 12.306], [9.935, 0.966, 12.032], [7.539, 0.433, 5.543], [5.524, 9.154, 5.514], [1.358, 7.548, 11.864], [8.316, 4.594, 7.955], [8.25, 9.481, 13.626], [4.426, 3.384, 8.837], [3.61, 1.823, 12.589], [7.247, 4.388, 9.124], [1.996, 2.087, 10.638], [0.412, 2.685, 6.854], [1.203, 8.597, 7.501], [1.874, 0.763, 8.479], [1.94, 2.366, 6.438], [7.401, 5.674, 10.061], [8.179, 5.897, 11.489], [10.326, 4.081, 6.289], [7.068, 9.426, 5.984], [8.041, 10.284, 8.584], [0.317, 2.795, 8.483], [5.721, 8.515, 10.142], [2.158, 1.302, 12.068], [9.375, 7.399, 7.535], [2.1, 6.208, 7.084], [9.219, 7.242, 5.917], [4.06, 9.236, 6.244], [2.875, 1.327, 7.289], [0.73, 1.623, 12.82], [3.12, 4.274, 8.509], [8.546, 5.795, 5.592], [7.611, 3.029, 11.691], [6.951, 9.479, 12.585], [1.636, 7.568, 6.311], [7.44, 6.994, 12.291], [5.764, 4.244, 8.484], [7.546, 3.077, 10.084], [4.92, 1.911, 11.606], [8.265, 1.59, 6.42], [4.33, 8.226, 9.316], [0.529, 6.859, 10.663], [4.598, 2.906, 10.376], [7.674, 10.182, 10.142], [0.289, 7.352, 5.384], [3.415, 0.221, 6.245], [9.795, 6.002, 11.218], [3.251, 8.654, 10.459], [9.588, 9.929, 8.248], [8.036, 4.443, 12.294], [5.32, 0.414, 11.129], [9.504, 10.079, 12.739], [7.849, 1.303, 7.999], [10.303, 8.498, 8.298], [2.657, 5.803, 8.558], [1.48, 5.979, 9.674], [7.112, 9.356, 7.616], [8.732, 4.411, 6.411], [4.313, 8.902, 7.795], [8.168, 8.371, 5.383], [0.936, 1.649, 9.485], [3.309, 8.172, 13.34], [10.445, 8.116, 9.831], [4.19, 2.051, 7.935], [7.878, 3.098, 5.918], [6.034, 2.386, 18.432], [4.031, 5.922, 15.263], [8.745, 8.036, 14.299], [4.38, 0.821, 18.829], [0.76, 4.364, 22.616], [0.767, 3.363, 18.77], [4.261, 4.364, 22.616], [0.76, 9.613, 22.617], [9.512, 1.955, 20.607], [6.262, 6.574, 16.913], [0.793, 6.52, 14.791], [7.761, 9.612, 22.616], [7.658, 10.279, 17.096], [4.097, 4.925, 17.094], [5.988, 7.67, 18.511], [4.262, 9.613, 22.616], [2.492, 7.464, 18.539], [6.012, 9.93, 20.797], [6.009, 1.957, 20.607], [9.512, 9.93, 20.796], [4.134, 8.694, 19.006], [0.942, 8.935, 15.473], [2.608, 7.361, 15.102], [2.51, 8.462, 22.187], [4.258, 7.172, 22.554], [9.569, 0.985, 16.891], [9.512, 3.213, 22.189], [2.407, 3.67, 16.873], [4.262, 5.798, 21.086], [7.763, 4.363, 22.617], [7.764, 7.171, 22.557], [4.262, 1.923, 22.563], [9.4, 7.574, 18.536], [2.511, 4.682, 20.798], [7.814, 0.854, 18.923], [0.803, 8.643, 18.501], [9.512, 4.677, 20.794], [6.012, 3.212, 22.19], [9.512, 8.462, 22.188], [7.668, 4.79, 15.212], [0.761, 7.171, 22.561], [4.263, 0.551, 21.091], [2.505, 7.208, 20.603], [4.224, 6.118, 18.796], [0.762, 1.922, 22.562], [2.231, 6.218, 16.998], [0.704, 4.813, 17.343], [0.628, 10.15, 17.156], [2.513, 1.96, 20.608], [4.159, 3.331, 18.677], [9.466, 2.286, 18.502], [2.511, 3.214, 22.191], [0.724, 0.838, 18.919], [9.365, 8.912, 16.84], [2.512, 2.219, 18.46], [6.012, 4.68, 20.798], [6.012, 7.206, 20.605], [7.663, 4.98, 17.124], [7.86, 6.185, 18.942], [0.675, 6.084, 18.97], [7.753, 3.442, 18.675], [7.762, 0.548, 21.089], [0.761, 5.8, 21.087], [7.704, 8.731, 18.639], [5.862, 3.972, 17.035], [7.761, 1.921, 22.559], [0.763, 0.55, 21.09], [9.613, 6.432, 16.806], [7.764, 5.797, 21.087], [9.514, 7.205, 20.605], [6.011, 8.463, 22.186], [2.512, 9.934, 20.799], [2.603, 0.521, 17.121], [6.347, 6.519, 14.302], [2.131, 10.19, 12.068], [8.09, 2.458, 14.937], [7.846, 10.384, 14.909], [4.06, 9.929, 17.659], [10.087, 7.693, 15.424], [9.524, 3.746, 16.925], [3.195, 8.529, 16.758], [6.595, 1.462, 16.748]]}, "structure_after_r2SCAN": {"cell_angstrom": [10.5, 10.5, 28.0], "elements": "Si O Si O O O O O O Si O O O O Si Si O Si O Si O O O O Si O Si Si O O Si O O Si Si Si O O O Si O Si O O O Si Si Si Si O O O O O O O O O O O Si Si O O Si O O Si O O O O Hf O O O O O O O O O O O Hf Hf Hf O Hf O O O O O Hf Hf O O Hf O Hf O O O Hf O O O O Hf Hf O O Hf O O O O Hf Hf O O Hf Hf O O Hf O O Hf O O O Hf Hf O O O Hf O Hf O Hf O O Sr O Sr O Ge Ge O O O", "tags": "1110101011001010111000011000011000001001101011011110011011100010000111001111212221121112122211122121222212112221222121112112111221111221122122221111111111", "positions_angstrom": [[6.337, 9.746, 10.999], [10.275, 1.049, 10.407], [2.513, 8.773, 11.78], [9.895, 1.526, 6.312], [6.218, 2.54, 12.342], [2.95, 8.216, 5.589], [5.641, 10.193, 16.866], [3.954, 6.67, 9.014], [8.779, 2.266, 12.268], [9.954, 1.181, 11.999], [7.539, 0.433, 5.543], [5.524, 9.154, 5.514], [1.389, 7.588, 11.823], [8.316, 4.594, 7.955], [8.119, 9.913, 13.543], [4.426, 3.384, 8.837], [3.619, 1.818, 12.567], [7.235, 4.446, 9.106], [2.015, 2.195, 10.594], [0.412, 2.685, 6.854], [1.203, 8.597, 7.501], [1.874, 0.763, 8.479], [1.94, 2.366, 6.438], [7.392, 5.758, 10.002], [8.162, 6.023, 11.428], [10.326, 4.081, 6.289], [7.068, 9.426, 5.984], [8.041, 10.284, 8.584], [0.317, 2.795, 8.483], [5.639, 8.524, 10.175], [2.151, 1.398, 12.014], [9.375, 7.399, 7.535], [2.1, 6.208, 7.084], [9.219, 7.242, 5.917], [4.06, 9.236, 6.244], [2.875, 1.327, 7.289], [0.766, 1.773, 12.807], [3.12, 4.274, 8.509], [8.546, 5.795, 5.592], [7.572, 3.151, 11.652], [6.799, 9.675, 12.572], [1.636, 7.568, 6.311], [7.528, 7.249, 12.114], [5.764, 4.244, 8.484], [7.545, 3.145, 10.057], [4.913, 1.936, 11.569], [8.265, 1.59, 6.42], [4.294, 8.236, 9.286], [0.528, 6.857, 10.658], [4.586, 2.982, 10.392], [7.641, 10.18, 10.13], [0.289, 7.352, 5.384], [3.415, 0.221, 6.245], [9.801, 5.98, 11.215], [3.139, 8.754, 10.286], [9.588, 9.929, 8.248], [7.843, 4.605, 12.269], [5.25, 0.472, 10.971], [9.407, 10.315, 12.628], [7.849, 1.303, 7.999], [10.303, 8.498, 8.298], [2.657, 5.803, 8.558], [1.482, 5.978, 9.674], [7.112, 9.356, 7.616], [8.732, 4.411, 6.411], [4.313, 8.902, 7.795], [8.168, 8.371, 5.383], [0.96, 1.685, 9.471], [3.381, 8.507, 13.122], [10.429, 8.106, 9.828], [4.19, 2.051, 7.935], [7.878, 3.098, 5.918], [5.971, 3.14, 18.146], [3.957, 6.489, 15.048], [8.56, 8.503, 14.266], [4.29, 1.581, 18.507], [0.677, 5.159, 22.323], [0.682, 4.116, 18.501], [4.178, 5.159, 22.323], [0.678, 10.408, 22.324], [9.43, 2.75, 20.314], [6.243, 7.376, 16.603], [0.715, 7.011, 14.663], [7.678, 10.407, 22.323], [7.574, 11.01, 16.824], [3.98, 5.595, 16.899], [5.902, 8.429, 18.212], [4.18, 10.408, 22.323], [2.421, 8.231, 18.268], [5.929, 10.725, 20.504], [5.927, 2.752, 20.314], [9.43, 10.725, 20.503], [4.033, 9.476, 18.719], [0.85, 9.487, 15.212], [2.547, 7.914, 14.906], [2.428, 9.257, 21.894], [4.175, 7.968, 22.261], [9.498, 1.739, 16.576], [9.429, 4.008, 21.896], [2.296, 4.356, 16.591], [4.179, 6.593, 20.793], [7.681, 5.158, 22.324], [7.681, 7.966, 22.264], [4.18, 2.718, 22.27], [9.306, 8.362, 18.281], [2.428, 5.477, 20.505], [7.737, 1.632, 18.639], [0.749, 9.406, 18.213], [9.429, 5.472, 20.501], [5.929, 4.008, 21.897], [9.429, 9.257, 21.894], [7.574, 5.485, 14.97], [0.679, 7.966, 22.267], [4.18, 1.346, 20.798], [2.423, 8.003, 20.31], [4.178, 6.891, 18.529], [0.679, 2.717, 22.269], [2.194, 6.905, 16.787], [0.618, 5.546, 17.07], [0.527, 10.873, 16.84], [2.43, 2.755, 20.315], [4.048, 4.066, 18.417], [9.387, 3.039, 18.207], [2.429, 4.01, 21.898], [0.639, 1.586, 18.597], [9.297, 9.679, 16.619], [2.413, 2.934, 18.152], [5.93, 5.475, 20.505], [5.93, 8.001, 20.312], [7.579, 5.742, 16.862], [7.761, 6.976, 18.67], [0.59, 6.85, 18.689], [7.69, 4.211, 18.404], [7.68, 1.343, 20.796], [0.678, 6.595, 20.794], [7.6, 9.51, 18.378], [5.78, 4.748, 16.827], [7.679, 2.716, 22.266], [0.68, 1.345, 20.797], [9.517, 7.151, 16.606], [7.681, 6.592, 20.794], [9.432, 8.0, 20.312], [5.929, 9.258, 21.893], [2.43, 10.729, 20.506], [2.516, 1.213, 16.799], [6.178, 7.148, 14.03], [1.973, 10.302, 11.874], [8.147, 3.198, 14.728], [7.755, 10.978, 14.686], [3.972, 10.667, 17.342], [10.027, 8.247, 15.206], [9.453, 4.481, 16.638], [3.164, 9.204, 16.443], [6.568, 2.241, 16.46]]}, "run_times": ["melt and quench of 2 cells with the learned potential PET-MAD, 64 runs (154 atoms): 1,842 to 5,367 s each on 4 vCPUs (AMD EPYC, Intel Xeon).", "r²SCAN relaxation, 128 runs (154 atoms): 109 to 813 s each on 16 vCPUs (AMD EPYC, Intel Xeon).", "HSE06 single point, 4 runs (154 atoms): 447 to 645 s each on 16 vCPUs (AMD EPYC)."]}